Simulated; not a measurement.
{"formula": "Mg2Pd4Au3", "space_group": "C2/m", "property": "electric field gradients and quadrupole couplings", "method": {"name": "r²SCAN", "program": "our DFT code", "known_error": "These runs use's own PAW data, which differ from the ground state's."}, "notes": ["The gradients are for atoms at rest. Vzz is the tensor's principal value of largest size. A coupling is the size of eQVzz/h, for the isotope's tabulated quadrupole moment Q (Stone, IAEA, INDC(NDS)-0833, 2021). A site's number counts its element's sites in the structure's order.", "Spin–orbit coupling is left out, which can move the gradients at and beside Au. In our tests it moved some heavy elements' by next to nothing, and Bi's in Bi₂Se₃ by over half."], "caution": "Some of these results are doubtful; see the notes after them.", "structure": {"cell": {"a": 8.882, "b": 4.04, "c": 8.448, "beta": 107.53}, "sites": [["Mg", "4i", 0.3322, 0, 0.7826], ["Pd", "4i", 0.0018, 0, 0.3323], ["Pd", "4i", 0.3339, 0, 0.111], ["Au", "2a", 0, 0, 0], ["Au", "4i", 0.3347, 0, 0.4431]], "relaxed_in": "r²SCAN", "starting_structure": "a calculated one from the Alexandria database"}, "values": {"sites": {"Mg": {"Vzz_1e21_V_per_m2": -0.23, "asymmetry": 0.87, "isotope": "25Mg", "quadrupole_coupling_size_MHz": 1.1, "highest_NQR_line_MHz": 0.296}, "Pd1": {"Vzz_1e21_V_per_m2": 2.84, "asymmetry": 0.82, "isotope": "105Pd", "quadrupole_coupling_size_MHz": 45.3, "highest_NQR_line_MHz": 12.3}, "Pd2": {"Vzz_1e21_V_per_m2": 5.11, "asymmetry": 0.05, "isotope": "105Pd", "quadrupole_coupling_size_MHz": 81.5, "highest_NQR_line_MHz": 24.4}, "Au1": {"Vzz_1e21_V_per_m2": -13.6, "asymmetry": 0.18, "Vzz_axis": "at 37° to its shortest bond (to Pd)", "isotope": "197Au", "quadrupole_coupling_size_MHz": 179, "highest_NQR_line_MHz": 90.1}, "Au2": {"Vzz_1e21_V_per_m2": -5.73, "asymmetry": 0.79, "Vzz_axis": "at 28° to its shortest bond (to Au)", "isotope": "197Au", "quadrupole_coupling_size_MHz": 75.8, "highest_NQR_line_MHz": 41.7}}}, "ground_state": {"method": "r²SCAN", "program": "our DFT code", "energy_above_hull_meV_per_atom": 32, "magnetic_order": "none"}, "notes_on_the_results": {"notes": ["By Löwdin's projections in our DFT code, Au1's d orbitals hold 9.78 electrons, and dxy + dx²−y² − (dxz + dyz)/2 − dz² is +0.01, with z along the axis of Vzz; Au2's d orbitals hold 9.78 electrons, and dxy + dx²−y² − (dxz + dyz)/2 − dz² is 0.00, with z along the axis of Vzz. These counts move charge from anions to cations, so they compare only between sites with like neighbours, and to about 0.03 electron. A positive imbalance makes Vzz more positive, but uneven p orbitals, which aren't counted, often outweigh it.", "The gradient at Pd1 and Pd2 is what is left of large parts that cancel. In our repeats of gradients over 0.3 × 10²¹ V/m² that passed our other checks, our DFT code's and VASP's sizes differed by over a quarter at 3 of 36 sites of Pd.", "The gradient at Au1 and Au2 is less sure than the known error says. Those of linear gold(I) were 11 to 38% too small, and those of square-planar gold(III) up to 1.9 mm/s off, most of all where the measured one is near zero.", "At Mg, Pd1 and Pd2, a coarser mesh of k-points may change the gradient by up to a quarter, or by 0.04 × 10²¹ V/m² where it is small.", "Where the asymmetry is near 1, Vzz's sign and axis say little."]}, "run_times": {"this_property": ["Our DFT code, r²SCAN single point with electric field gradients (9 atoms, 2,800 k-points): 80 s on 16 vCPUs (Intel Xeon).", "Our DFT code, r²SCAN single point with electric field gradients on a coarser k-mesh as a check (9 atoms, 1,512 k-points): 1.7 min on 4 vCPUs (Intel Xeon).", "Our DFT code, r²SCAN single point (9 atoms, 576 k-points): 13 s on 16 vCPUs (AMD EPYC).", "Together these used 32 vCPU-minutes."]}}